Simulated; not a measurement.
{"material": "amorphous SiO₂/largely crystalline HfO₂ with an oxide layer of 75% Tb and 25% Sc", "family": "dipole layers between amorphous silica and largely crystalline hafnia", "design": {"dopant": "Sc", "codopant": "Tb", "share": 75}, "added_cations_1e14_per_cm2": {"Sc": 1.81, "Tb": 5.44}, "method": "Learned potentials made this structure. NEP89 quenched the two films, and PET-MAD relaxed them, and then, with every mass set to 25 u, melted the middle of the stack at 5000 K, held it at 3200 K for 4.5 ps, cooled it to 1400 K in 9 ps and then to 100 K, and relaxed it. r²SCAN in our DFT code at 500 eV (PAW, Γ point, dipole correction) then relaxed it for up to 12 steps, towards 0.12 eV/Å. Atoms tagged 0 stayed where the potentials put them, and those tagged 2 moved as one body. The undoped stacks' and crystalline oxides' values were calculated beforehand in our DFT code, with the same PAW files. A threshold shift is the vacuum step of a blank, which is the same stack with a layer of HfO₂, less this stack's. The learned potential is poor for open 4f shells, so it melted Y in place of Tb, and only the DFT relaxation tells the two apart. There Tb is trivalent, with its 4f electrons held in the core, so their levels are left out of the gap.", "check_against_measurements": "This method missed its check: for six elements, differences between mean shifts were 0.32 V off, where 0.25 was allowed and predicting no change gives 0.44. That supports a large change's direction, and not its size. The other quantities are unchecked. Measured with Sc alone, in other stacks: −0.05 V for a whole film of its oxide, with fixed charge taken out (Adachi et al., ECS Transactions 11(4), 157, 2007). No measured shift was compared for Tb.", "limits": "There is no silicon channel, gate metal or fixed charge, and the layer was put at the interface by hand. The potentials have no explicit long-range electrostatics. PET-MAD's energies favour large dipoles more than r²SCAN's do, so it probably exaggerates differences between layers. The slab's free faces can set its gap. The melt's height is fixed by an assumed volume for each oxide, which the added thickness mostly repeats.", "note": "This is one small glass. Its step scatters from glass to glass by 0.6 to 1.2 V, depending on the layer, so only the mean of many is a prediction. A state's shares are as our DFT code divides it among the atoms, and another division would give other shares.", "caution": "Some of these results are doubtful; see the notes after them.", "zero_of_the_shifts": "The blank only adds HfO₂ to HfO₂, which should shift nothing, yet its vacuum step lies 0.26 ± 0.05 V from that of the stack with no layer, for an unknown cause. So the zero of these shifts is unsure by about that much, and those from the blank were mostly more negative than the measured ones. This layer's mean shift is negative from the blank and positive from the stack with no layer, so the calculation doesn't show which way it moves a threshold.", "threshold_shift_of_all_cells_V": {"mean": -0.254, "standard_error": 0.078, "cells": 127, "mean_from_the_stack_with_no_layer": 0.014}, "r2SCAN": {"vacuum_step_hafnia_less_silica_eV": -1.123, "slab_gap_eV": 3.85, "highest_filled_state_shares": {"Si": 0.0, "O": 0.95, "Hf": 0.05, "Tb": 0.0, "Sc": 0.0}, "lowest_empty_state_shares": {"Si": 0.0, "O": 0.51, "Hf": 0.44, "Tb": 0.04, "Sc": 0.01}, "threshold_shift_V": -0.037, "largest_force_left_eV_per_angstrom": 0.115, "dopants": {"Sc": {"effective_coordination_number": 4.52, "oxygen_bond_angstrom": 2.039, "share_of_its_oxygens_on_Si": 0.4, "share_of_its_oxygens_on_Hf": 0.8}, "Tb": {"effective_coordination_number": 5.29, "oxygen_bond_angstrom": 2.277, "share_of_its_oxygens_on_Si": 0.62, "share_of_its_oxygens_on_Hf": 0.54}}, "Si_O_Si_bridges": 38, "oxygens_on_one_Si": 20, "O_O_bonds": 0}, "structure_from_the_learned_potentials": {"cell_angstrom": [10.5, 10.5, 30.0], "elements": "Si Si O O Si O Si O Si Si O O O O O O Si O O Si O O Si O O O O O Si O O O O Si O O Si Si O O Si O Si Si O O Si Si O O O O O O Si O O O O O O O Si O O Si O Si Si O O Si O O O O O O Hf O Hf O O O Hf O O O O O O O Hf O O Hf O O O Hf O Hf Hf Hf Hf O Hf O Hf Hf O Hf O O O O O Hf O O Hf Hf O O Hf Hf O O O O O O O O O Hf Hf O O O Hf O Hf Hf O O Tb O O Sc O O O O Tb Tb O O Sc Tb Tb O O Tb", "tags": "01010000111000011101111001001111111001100001110001010110001110011110111022211112211121111122122211112122122121122121211221212111121112221121111211111111111111111111", "positions_angstrom": [[4.026, 0.804, 6.41], [6.688, 6.418, 11.99], [7.85, 9.579, 5.564], [5.292, 6.874, 12.528], [6.425, 9.243, 6.321], [7.815, 1.216, 8.778], [9.622, 6.257, 6.239], [5.628, 2.714, 9.057], [1.002, 7.637, 14.722], [3.531, 4.004, 12.056], [1.347, 6.306, 9.545], [0.784, 2.546, 5.719], [5.471, 4.987, 5.77], [0.204, 5.222, 5.538], [9.85, 6.064, 7.858], [1.848, 10.224, 10.007], [7.138, 2.377, 9.772], [0.073, 2.466, 11.9], [6.724, 6.075, 7.831], [7.021, 5.156, 9.053], [7.71, 3.786, 8.818], [3.991, 0.227, 11.442], [9.75, 3.69, 11.188], [9.876, 7.841, 5.892], [8.093, 5.905, 5.729], [6.815, 1.701, 15.495], [2.8, 4.302, 5.658], [1.184, 4.244, 7.731], [6.73, 7.257, 16.549], [6.311, 9.537, 11.756], [1.573, 0.379, 12.545], [2.752, 2.194, 9.149], [6.372, 1.554, 11.066], [4.043, 3.235, 9.124], [7.304, 5.269, 12.952], [3.598, 0.368, 7.943], [8.024, 10.09, 8.687], [2.506, 10.026, 11.517], [7.906, 7.535, 11.994], [4.524, 2.376, 6.254], [1.084, 0.961, 6.022], [5.212, 10.276, 5.937], [9.383, 9.387, 6.134], [7.886, 9.15, 11.656], [10.249, 4.161, 9.731], [4.895, 3.935, 12.892], [1.238, 4.073, 6.12], [2.177, 0.593, 8.732], [4.113, 4.438, 7.911], [0.889, 2.594, 17.336], [6.049, 7.687, 5.923], [2.787, 5.339, 12.585], [2.629, 0.649, 5.541], [8.316, 9.415, 10.119], [5.525, 0.429, 11.842], [6.734, 9.429, 7.924], [9.28, 9.691, 7.739], [1.032, 0.646, 7.61], [9.266, 0.141, 16.201], [8.2, 3.072, 11.083], [2.482, 8.5, 11.89], [10.432, 10.447, 5.44], [4.257, 4.004, 6.353], [0.199, 7.378, 13.356], [8.17, 7.314, 15.661], [1.281, 1.938, 12.829], [1.027, 2.113, 14.459], [0.467, 5.274, 8.752], [6.04, 0.344, 14.871], [6.692, 5.812, 10.429], [4.744, 10.34, 15.653], [6.55, 6.152, 6.236], [5.478, 9.808, 23.748], [7.943, 8.389, 22.405], [2.928, 9.932, 23.861], [5.419, 4.023, 18.737], [7.091, 2.885, 20.411], [0.258, 1.16, 21.886], [4.156, 0.277, 17.488], [10.451, 9.96, 23.904], [9.779, 1.385, 23.551], [0.167, 6.587, 15.736], [0.26, 8.226, 21.902], [5.852, 4.273, 15.309], [9.546, 4.723, 23.418], [2.084, 0.269, 17.252], [7.058, 9.637, 14.828], [9.512, 8.376, 18.023], [3.958, 3.148, 20.781], [1.262, 3.024, 20.14], [3.039, 6.59, 23.789], [7.968, 4.537, 22.234], [5.312, 2.029, 20.001], [0.543, 3.048, 23.697], [8.412, 6.415, 23.879], [6.699, 9.994, 22.178], [5.361, 8.405, 21.584], [5.649, 0.991, 13.4], [4.293, 6.905, 19.533], [2.024, 5.992, 16.835], [5.507, 1.333, 21.942], [5.916, 8.103, 19.595], [4.182, 8.272, 23.299], [1.872, 3.044, 22.172], [2.256, 2.708, 15.948], [2.695, 8.299, 21.885], [1.584, 9.995, 22.254], [6.718, 8.514, 17.671], [4.234, 1.085, 23.552], [0.41, 9.624, 17.195], [1.769, 6.448, 20.127], [9.605, 8.064, 23.456], [0.352, 6.475, 23.76], [5.264, 5.236, 21.698], [2.773, 4.837, 21.944], [8.818, 3.708, 14.666], [5.76, 1.776, 24.56], [1.45, 1.329, 19.124], [9.202, 5.428, 19.3], [8.63, 2.995, 24.26], [6.908, 6.364, 22.361], [3.887, 4.939, 19.96], [8.018, 0.905, 22.83], [2.509, 7.179, 15.025], [4.302, 4.972, 23.453], [7.416, 4.544, 19.386], [5.982, 1.157, 18.127], [2.775, 4.864, 18.319], [3.839, 4.106, 10.476], [3.459, 3.049, 23.622], [1.714, 9.954, 20.073], [6.968, 6.496, 20.251], [0.548, 9.113, 15.22], [5.531, 6.801, 23.735], [2.712, 1.181, 22.03], [1.666, 6.499, 22.19], [5.952, 3.118, 16.825], [4.279, 9.265, 18.834], [5.991, 4.328, 24.239], [0.363, 5.236, 17.613], [9.294, 6.516, 17.459], [10.126, 0.494, 18.568], [2.647, 8.235, 19.54], [6.82, 2.842, 23.32], [2.643, 2.72, 12.469], [2.611, 4.575, 15.528], [9.366, 2.422, 16.242], [3.491, 1.408, 19.064], [0.242, 4.864, 21.751], [0.598, 4.839, 19.608], [10.046, 5.018, 12.086], [7.282, 6.018, 17.56], [7.878, 3.302, 17.671], [5.344, 7.023, 15.864], [7.954, 10.353, 18.213], [9.177, 5.712, 13.918], [1.773, 7.955, 17.746], [4.087, 2.249, 16.531], [8.933, 9.34, 14.579], [1.444, 6.678, 11.608], [6.826, 3.186, 13.51], [8.837, 9.878, 12.716], [6.928, 9.89, 20.105], [4.424, 5.86, 14.232]]}, "structure_after_r2SCAN": {"cell_angstrom": [10.5, 10.5, 30.0], "elements": "Si Si O O Si O Si O Si Si O O O O O O Si O O Si O O Si O O O O O Si O O O O Si O O Si Si O O Si O Si Si O O Si Si O O O O O O Si O O O O O O O Si O O Si O Si Si O O Si O O O O O O Hf O Hf O O O Hf O O O O O O O Hf O O Hf O O O Hf O Hf Hf Hf Hf O Hf O Hf Hf O Hf O O O O O Hf O O Hf Hf O O Hf Hf O O O O O O O O O Hf Hf O O O Hf O Hf Hf O O Tb O O Sc O O O O Tb Tb O O Sc Tb Tb O O Tb", "tags": "01010000111000011101111001001111111001100001110001010110001110011110111022211112211121111122122211112122122121122121211221212111121112221121111211111111111111111111", "positions_angstrom": [[4.026, 0.804, 6.41], [6.658, 6.4, 11.967], [7.85, 9.579, 5.564], [5.266, 6.861, 12.511], [6.425, 9.243, 6.321], [7.815, 1.216, 8.778], [9.622, 6.257, 6.239], [5.628, 2.714, 9.057], [0.996, 7.616, 14.673], [3.519, 3.958, 12.037], [1.357, 6.31, 9.525], [0.784, 2.546, 5.719], [5.471, 4.987, 5.77], [0.204, 5.222, 5.538], [9.85, 6.064, 7.858], [1.845, 10.216, 9.999], [7.138, 2.379, 9.762], [0.056, 2.41, 11.855], [6.724, 6.075, 7.831], [7.015, 5.15, 9.047], [7.708, 3.783, 8.823], [3.984, 0.218, 11.424], [9.749, 3.664, 11.173], [9.876, 7.841, 5.892], [8.093, 5.905, 5.729], [6.836, 1.65, 15.459], [2.8, 4.302, 5.658], [1.184, 4.244, 7.731], [6.747, 7.218, 16.538], [6.296, 9.514, 11.685], [1.564, 0.329, 12.538], [2.752, 2.192, 9.148], [6.363, 1.569, 11.075], [4.045, 3.233, 9.117], [7.263, 5.246, 12.929], [3.598, 0.368, 7.943], [8.024, 10.09, 8.687], [2.509, 10.0, 11.5], [7.882, 7.512, 11.973], [4.524, 2.376, 6.254], [1.084, 0.961, 6.022], [5.212, 10.276, 5.937], [9.383, 9.387, 6.134], [7.87, 9.125, 11.628], [10.248, 4.161, 9.728], [4.864, 3.863, 12.899], [1.238, 4.073, 6.12], [2.177, 0.593, 8.732], [4.113, 4.438, 7.911], [0.955, 2.614, 17.291], [6.049, 7.687, 5.923], [2.77, 5.279, 12.589], [2.629, 0.649, 5.541], [8.334, 9.392, 10.105], [5.522, 0.409, 11.81], [6.734, 9.429, 7.924], [9.28, 9.691, 7.739], [1.032, 0.646, 7.61], [9.287, 0.112, 16.142], [8.194, 3.065, 11.082], [2.508, 8.472, 11.862], [10.432, 10.447, 5.44], [4.257, 4.004, 6.353], [0.15, 7.386, 13.327], [8.175, 7.294, 15.641], [1.268, 1.894, 12.783], [1.028, 2.102, 14.408], [0.467, 5.274, 8.752], [6.059, 0.295, 14.844], [6.643, 5.791, 10.418], [4.749, 10.323, 15.622], [6.55, 6.152, 6.236], [5.504, 9.833, 23.709], [7.97, 8.414, 22.367], [2.954, 9.957, 23.822], [5.448, 4.015, 18.701], [7.124, 2.887, 20.376], [0.279, 1.192, 21.843], [4.181, 0.268, 17.458], [10.477, 9.984, 23.866], [9.806, 1.41, 23.513], [0.174, 6.571, 15.701], [0.282, 8.251, 21.871], [5.897, 4.231, 15.272], [9.573, 4.748, 23.38], [2.118, 0.288, 17.187], [7.06, 9.574, 14.818], [9.544, 8.387, 17.979], [3.984, 3.144, 20.753], [1.308, 3.041, 20.097], [3.065, 6.614, 23.75], [7.994, 4.562, 22.196], [5.343, 2.032, 19.96], [0.569, 3.073, 23.659], [8.438, 6.44, 23.84], [6.725, 10.018, 22.14], [5.393, 8.416, 21.566], [5.664, 0.93, 13.375], [4.274, 6.925, 19.614], [2.03, 5.985, 16.786], [5.533, 1.358, 21.904], [5.902, 8.113, 19.581], [4.209, 8.296, 23.261], [1.899, 3.069, 22.134], [2.293, 2.654, 15.888], [2.722, 8.323, 21.847], [1.61, 10.02, 22.216], [6.742, 8.468, 17.66], [4.261, 1.11, 23.513], [0.445, 9.633, 17.146], [1.698, 6.51, 20.096], [9.631, 8.089, 23.418], [0.378, 6.5, 23.722], [5.315, 5.212, 21.672], [2.799, 4.862, 21.906], [8.82, 3.65, 14.606], [5.786, 1.8, 24.521], [1.482, 1.349, 19.085], [9.224, 5.436, 19.268], [8.656, 3.02, 24.222], [6.935, 6.388, 22.323], [3.961, 4.927, 19.925], [8.044, 0.93, 22.792], [2.5, 7.142, 14.964], [4.328, 4.997, 23.415], [7.45, 4.549, 19.343], [6.006, 1.143, 18.088], [2.792, 4.939, 18.32], [3.842, 4.105, 10.466], [3.485, 3.074, 23.584], [1.72, 9.971, 20.031], [6.981, 6.509, 20.201], [0.562, 9.089, 15.193], [5.557, 6.826, 23.697], [2.739, 1.205, 21.992], [1.692, 6.524, 22.152], [5.997, 3.081, 16.78], [4.282, 9.251, 18.794], [6.017, 4.353, 24.201], [0.377, 5.224, 17.577], [9.319, 6.521, 17.435], [10.157, 0.528, 18.487], [2.634, 8.24, 19.501], [6.846, 2.867, 23.282], [2.622, 2.663, 12.382], [2.633, 4.53, 15.528], [9.41, 2.39, 16.209], [3.516, 1.399, 19.038], [0.274, 4.872, 21.721], [0.627, 4.856, 19.577], [10.052, 4.969, 12.096], [7.319, 5.969, 17.52], [7.915, 3.284, 17.64], [5.35, 6.969, 15.881], [7.988, 10.329, 18.175], [9.143, 5.681, 13.905], [1.796, 7.965, 17.695], [4.12, 2.241, 16.514], [8.941, 9.278, 14.552], [1.444, 6.646, 11.6], [6.845, 3.112, 13.428], [8.808, 9.855, 12.698], [6.908, 9.91, 20.074], [4.439, 5.8, 14.22]]}, "notes_on_the_results": {"known_limit": "Where our DFT code holds a lanthanide's 4f shell in the core, it uses pslibrary's PAW files with an added f projector. That projector was set by agreement with VASP, so a repeat in VASP isn't wholly independent. "}, "run_times": ["melt and quench of 2 cells with the learned potential PET-MAD, 64 runs (164 atoms): 1,965 to 4,419 s each on 4 vCPUs (AMD EPYC, Intel Xeon).", "r²SCAN relaxation in our DFT code, 128 runs (164 atoms): 109 to 863 s each on 16 vCPUs (AMD EPYC, Intel Xeon).", "HSE06 single point in our DFT code, 4 runs (164 atoms): 542 to 845 s each on 16 vCPUs (AMD EPYC, Intel Xeon)."]}